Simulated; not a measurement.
{"fragment": "CH2CH2I", "formula": "C2H4I", "covered_by": "PF3*, 3 in the cell, or 3.0 a nm²", "face": "Rh(111)", "about": "Part of a network of reactions for the thermal atomic layer deposition of Rh on itself. The slab was cut from the crystal at rev-vdW-DF2's lattice (a = 3.811 Å), and is 6.6 Å thick, with its lowest 50% of atoms held. In rev-vdW-DF2's tests of this slab with Cl, CO and an adatom, a finer k-mesh than the energies' moved an energy of adsorption by up to 0.01 eV (0.6%), a wider cell (where the site was the same) by 0.04 eV (2.1%), and more held layers by 0.06 eV (3.0%), where the percentages are of those energies' mean size. The clean slab has no moment in rev-vdW-DF2, but r²SCAN+rVV10 has a magnetic state that is 3 meV an atom lower, which isn't used.", "method": "Plane-wave PAW DFT in our DFT code. rev-vdW-DF2 made the structures and vibrations, from starts that learned potentials proposed, and r²SCAN+rVV10, optB88-vdW and RPBE are single points on those structures. optB88-vdW is close kin to rev-vdW-DF2, so their agreement shows little. RPBE has no dispersion, so it binds large fragments too weakly, to the slab and to each other. A star marks what is adsorbed. Energies are electronic, with no zero-point energy unless they say so. PET-MAD ran with D3 dispersion. The slab is Rh64, with its lowest 32 atoms held, in a cell of 1.01 nm² by 25 Å, with a dipole correction. Its k-mesh is 2×2 shifted for structures and 3×3 shifted for energies, which are extrapolated from a Gaussian smearing of 0.2 eV. Each energy had a search for lower electronic states. rev-vdW-DF2's also tested for a magnet, and the other methods have spin only where it found one. In a bond or a structure the slab's atoms are marked (s) and the layer's (l), and z is from the slab's highest atom under the layer alone. Atoms count as bonded within 1.22 times the sum of their covalent radii plus 0.1 Å, and hollows of different stacking aren't told apart. Wavenumbers are with the slab held still, so by the reduced mass the stretch of a bond to one of its atoms is too low, by up to about half where that atom is much the lighter. The layer is held still too, so the stretch of a heavy atom's bond to one of its light atoms can be several times too low. The layer's copies are spectators, and whatever the equation names is added to them. Every structure has that same count, which stay whole on the slab but are arranged anew, and its energy is taken against the layer alone, as its own search arranged it, which needn't be the lowest way. What is added can squeeze the spectators into the rest of a small cell, which can cost more than on a wide face at this coverage. Only a metal atom that is added, bare or in a complex, may bond to spectators, and not if one of its ligands is their like. Any other bond to one counts as another species, and so as another step. Whether such a layer would form, or last at a process's temperature, isn't tested here.", "the_layer_alone_in_rev-vdW-DF2": {"copies_by_their_bonds": {"P to 1 Rh": 3}}, "known_errors": ["Against 9 binding energies of H, O and small molecules on Ru, Rh and Ir, derived from measurements, the mean absolute error was 0.33 eV (29% of the mean size) in rev-vdW-DF2, 0.49 (43%) in r²SCAN+rVV10, 0.33 (29%) in optB88-vdW and 0.29 (25%) in RPBE. In rev-vdW-DF2, all of them were too strong. RPBE's error is mostly that of NH₃ and two alkanes, which it binds too weakly or not at all. In rev-vdW-DF2, 7 differences between them of over 0.2 eV (0.61 on average) were 25% off, and 100% had the right sign. So rev-vdW-DF2 missed our pass mark (0.2 eV and 25%, with differences under 50% off and 85% right in sign). Trends between faces are barely tested. No measured case had a halogen, a precursor or a large ligand, or was on Mo or a compound.", "That check is of clean faces. Among spectators only two values were checked, water's binding among O on Ru and CO's barrier to burning among O on Rh (with 0.44 of a layer, against the measured 0.5), and the mean absolute error was 0.18 eV (20% of the mean size) in rev-vdW-DF2, 0.33 (37%) in r²SCAN+rVV10, 0.18 (21%) in optB88-vdW and 0.27 (30%) in RPBE. These are too few for a pass.", "A lower arrangement may exist. A fragment that is no step's reactant has seldom had such a start.", "Of 161 random states and tops on covered faces, a search twice as long from another seed found one lower by over 0.1 eV for 29 (18%), by 1.12 eV at most, and only a higher one for 25. It found one for 1 of the 2 that had none.", "In 14 random cases with no spin in the narrower cells, VASP's r²SCAN+rVV10 gave the saddles' heights over their two ends within 0.008 eV of this program's on average (1.0% of their mean size), and 0.04 eV at worst."], "search": "The learned potential PET-MAD relaxed 72 starts, and then 32 changes to the lowest. Some were set aside, as it broke up (22 starts). Another learned potential relaxed the lowest again. DFT relaxed 5 of the proposed structures.", "reaction": "2 CH4(g) + HI(g) → CH2CH2I* + 2.5 H2(g)", "its_energy_eV": {"covered": {"rev-vdW-DF2": 0.67, "r²SCAN+rVV10": 0.6, "optB88-vdW": 0.68, "RPBE": 2.6, "range": "2.00 eV, 176% of their mean size (0.08 eV without RPBE)", "signs": "agree"}}, "in_rev-vdW-DF2": {"bonded": "C to 1 Rh; I to 3 Rh", "bonds_to_the_slab_Å": {"C1–Rh(s)": [2.12], "I7–Rh(s)": [2.63, 2.69, 3.07]}, "own_bonds_Å": {"C1–H2": 1.1, "C1–H3": 1.1, "C1–C4": 1.48, "C4–H5": 1.1, "C4–H6": 1.1, "C4–I7": 2.28}, "bader_charge_e": 0.24, "bader_charges_e": {"C1": -0.11, "H2": 0.01, "H3": 0.06, "C4": -0.12, "H5": 0.08, "H6": 0.05, "I7": 0.27}, "work_function_eV": {"the_layer_alone": 5.61, "with_it": 5.16}, "wavenumbers_cm-1": "60 69 94 116 172 243 357 435 596 753 953 969 1025 1079 1193 1360 1398 2900 2950 2964 3057", "to_the_nearest_spectators_Å": ["H5–F(l) 2.85", "I7–F(l) 3.28", "I7–P(l) 3.75"], "structure_Å": "C1 0.00 0.00 2.00; H2 -0.56 -0.93 2.18; H3 -0.67 0.85 2.21; C4 1.18 0.10 2.89; H5 1.70 1.06 2.87; H6 1.04 -0.28 3.91; I7 2.80 -1.30 2.12; Rh(s) 0.49 0.11 -0.06; Rh(s) 1.88 -2.27 -0.14; Rh(s) 4.61 -2.25 -0.17; Rh(s) 3.24 0.09 -0.14; F(l) 3.25 3.46 2.96; F(l) 4.60 -4.00 2.65; P(l) 6.25 0.19 2.13"}, "notes": ["On the clean face it relaxed to C2H4* + I*."], "doubts": ["Some of these results are doubtful; see the notes after them."], "notes_on_the_results": {"doubts": ["In rev-vdW-DF2 4 of 5 starts of CH2CH2I* didn't stay as they were. The lowest of those became C2H4* + I*, 1.42 eV below the given state, which may be short-lived."]}, "run_times": ["a search for a fragment's layers with the learned potential PET-MAD (96 atoms): 1,648 s on 16 vCPUs (AMD EPYC).", "anneals by molecular dynamics, and relaxations with a learned potential, and not DFT (76 atoms): 96 s on one shared H100.", "relaxations with a learned potential, and not DFT, 2 runs (76 to 83 atoms): 1 to 2 s each on one shared H100.", "rev-vdW-DF2 relaxation of a slab in our DFT code, 9 runs (76 to 83 atoms): 60 to 568 s each on 16 vCPUs (AMD EPYC, Intel Xeon).", "rev-vdW-DF2 single point on a slab in our DFT code, with a search for lower electronic states, 4 runs (76 to 83 atoms): 34 to 401 s each on 16 vCPUs (AMD EPYC).", "a search for a fragment's poses with the learned potential PET-MAD (71 atoms): 422 s on 16 vCPUs (AMD EPYC).", "a search for a fragment's poses among spectators with the learned potential PET-MAD (83 atoms): 387 s on 16 vCPUs (AMD EPYC).", "r²SCAN+rVV10 single point on a slab in our DFT code, with a search for lower electronic states, 2 runs (76 to 83 atoms): 179 to 227 s each on 16 vCPUs (AMD EPYC).", "optB88-vdW single point on a slab in our DFT code, with a search for lower electronic states, 2 runs (76 to 83 atoms): 82 to 239 s each on 16 vCPUs (AMD EPYC, Intel Xeon).", "RPBE single point on a slab in our DFT code, with a search for lower electronic states, 2 runs (76 to 83 atoms): 60 to 89 s each on 16 vCPUs (AMD EPYC, Intel Xeon).", "rev-vdW-DF2 force constants of an adsorbate by finite differences in our DFT code, 2 runs (83 atoms): 325 to 427 s each on 16 vCPUs (AMD EPYC)."]}